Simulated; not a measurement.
{"formula": "LaPdZn3", "space_group": "Cmcm", "property": "electric field gradients and quadrupole couplings", "method": {"name": "r²SCAN", "program": "our DFT code", "known_error": "In our tests on 74 crystals, 83 quadrupole couplings of various elements lay typically 10% from the measured ones, and within 25% four times in five, though small ones can be far off."}, "notes": ["The gradients are for atoms at rest. Vzz is the tensor's principal value of largest size. A coupling is the size of eQVzz/h, for the isotope's tabulated quadrupole moment Q (Stone, IAEA, INDC(NDS)-0833, 2021). A site's number counts its element's sites in the structure's order.", "The gradient at Pd is what is left of large parts that cancel. In our repeats of gradients over 0.3 × 10²¹ V/m² that passed our other checks, our DFT code's and VASP's sizes differed by over a quarter at 3 of 36 sites of Pd and 12 of 55 of Pt."], "caution": "Some of these results are doubtful; see the notes after them.", "values": {"sites": {"La": {"Vzz_1e21_V_per_m2": 5.21, "asymmetry": 0.51, "Vzz_axis": "along b", "isotope": "139La", "quadrupole_coupling_size_MHz": 26.0, "highest_NQR_line_MHz": 5.41}, "Pd": {"Vzz_1e21_V_per_m2": 13.4, "asymmetry": 0.3, "isotope": "105Pd", "quadrupole_coupling_size_MHz": 214, "highest_NQR_line_MHz": 62.9}, "Zn1": {"Vzz_1e21_V_per_m2": 2.1, "asymmetry": 0.8, "isotope": "67Zn", "quadrupole_coupling_size_MHz": 6.19, "highest_NQR_line_MHz": 1.69}, "Zn2": {"Vzz_1e21_V_per_m2": -1.97, "asymmetry": 0.96, "isotope": "67Zn", "quadrupole_coupling_size_MHz": 5.8, "highest_NQR_line_MHz": 1.54}}}, "structure": {"cell": {"a": 5.707, "b": 10.048, "c": 6.784}, "sites": [["La", "4c", 0, 0.2385, 0.25], ["Pd", "4c", 0, 0.6384, 0.25], ["Zn", "4c", 0, 0.8882, 0.25], ["Zn", "8e", 0.2697, 0, 0]], "relaxed_in": "r²SCAN", "starting_structure": "a calculated one from the Alexandria database"}, "ground_state": {"method": "r²SCAN", "program": "our DFT code", "energy_above_hull_meV_per_atom": 26, "magnetic_order": "none"}, "notes_on_the_results": {"notes": ["At Pd, Zn1 and Zn2, a coarser mesh of k-points may change the gradient by up to a quarter, or by 0.04 × 10²¹ V/m² where it is small.", "Where the asymmetry is near 1, Vzz's sign and axis say little.", "The remaining notes are on the crystal's structure and ground state.", "The crystal's relaxation moved far from the starting structure."]}, "run_times": {"this_property": ["Our DFT code, r²SCAN single point with electric field gradients, 2 runs (10 atoms): 18 s (960 k-points) and 32 s (1,920 k-points) on 16 vCPUs (AMD EPYC)."]}}